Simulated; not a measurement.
{"formula": "Y6IrI10", "space_group": "P-1", "property": "effective masses", "method": {"name": "r²SCAN+rVV10 without spin–orbit coupling or phonons, as the bare bands' conductivity masses, averaged over each edge's carriers at 300 K", "program": "The DFT code and BoltzTraP2 26.3.1", "known_error": "We have no test on magnets or on bands as narrow as its electrons', whose masses depend strongly on the functional, and whose real carriers often hop as small polarons."}, "notes": ["A carrier's mass is the harmonic mean over directions.", "The distance to the next band is the least at one k-point, among the states within 0.1 eV of the edge.", "A density-of-states mass is that of one band with both spins which would hold as many carriers.", "Spin–orbit coupling on its heavy atoms can change the masses markedly.", "The moments are held in their order, which a real crystal may have lost at 300 K. Another order, even of nearly the same energy, can halve or double a heavy mass.", "Coordinates of k are in the reciprocal axes of the conventional cell.", "The remaining notes are on the crystal's structure and ground state.", "r²SCAN+rVV10 can choose the wrong magnetic order, or give one to a crystal that really has none."], "caution": "Some of these results are doubtful; see the notes after them.", "structure": {"cell": {"a": 7.621, "b": 9.524, "c": 9.621, "alpha": 107.77, "beta": 97.2, "gamma": 105.14}, "sites": [["Y", "2i", 0.0294, 0.7171, 0.9163], ["Y", "2i", 0.115, 0.0403, 0.7532], ["Y", "2i", 0.3583, 0.1288, 0.1693], ["Ir", "1a", 0, 0, 0], ["I", "2i", 0.0876, 0.3736, 0.8162], ["I", "2i", 0.209, 0.7316, 0.6428], ["I", "2i", 0.2705, 0.0919, 0.468], ["I", "2i", 0.3615, 0.4615, 0.2771], ["I", "2i", 0.451, 0.8102, 0.0932]], "relaxed_in": "r²SCAN+rVV10", "starting_structure": "a calculated one from the Materials Project"}, "values": {"electron_mass_mₑ": 9.7, "electron_masses_by_direction_mₑ": {"at 17° from [1−11]": 6.9, "at 9° from [10−1]": 8.9, "at 14° from [111]": 20}, "electron_density_of_states_mass_mₑ": 5.5, "effective_density_of_conduction_states_at_300_K_per_cm3": 3.2e+20, "conduction_bottom_at": "near k = (0.15, 0.18, 0.02)", "distance_to_the_next_conduction_band_of_its_spin_eV": 0.61, "distance_to_the_conduction_bottom_of_the_other_spin_eV": 0.64, "hole_mass_mₑ": 1.8, "hole_masses_by_direction_mₑ": {"at 2° from c": 0.75, "at 24° from [110]": 5.8, "at 12° from [1−10]": 6.9}, "hole_density_of_states_mass_mₑ": 2.5, "effective_density_of_valence_states_at_300_K_per_cm3": 1e+20, "valence_top_at": "near k = (0.33, −0.17, 0)", "distance_to_the_next_valence_band_of_its_spin_eV": 0.07, "distance_to_the_valence_top_of_the_other_spin_eV": 0.09}, "ground_state": {"method": "r²SCAN+rVV10", "program": "dft", "energy_above_hull_meV_per_atom": 0, "magnetic_order": "ferromagnetic", "kind_of_order_is_decided_in_this_method": false}, "notes_on_the_results": {"notes": ["HSE06 puts the valence top at zone-boundary point k = (0.5, −0.5, 0), so the holes' masses may differ from these.", "The gap of these bands, 0.20 eV, is well under HSE06's, 0.55, so their edges may be other states than the real ones, or have other shapes.", "The remaining notes are on the crystal's structure and ground state.", "The magnetic order is undecided, since a rougher run with opposed spins, which are slight within the atomic spheres, ended near or below parallel spins and wasn't followed up.", "In r²SCAN+rVV10, a gap as narrow as this crystal's is often half the real one, or less."]}, "run_times": {"this_property": ["r²SCAN+rVV10 single point with band energies, 7 runs (17 atoms, 80 k-points, spin-polarised): from 53 s (bands at 2 k-points) to 3.1 min (bands at 320 k-points) on 16 vCPUs (AMD EPYC), summing to 13 min.", "BoltzTraP2, band interpolation and Boltzmann transport (17 atoms, 6 bands, 599 irreducible k-points): 28 s on 4 vCPUs (AMD EPYC).", "Together these used 3.6 vCPU-hours."]}}